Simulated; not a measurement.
{"formula": "GaSe2", "space_group": "P-1", "property": "spin–orbit splittings at the band edges", "method": {"name": "r²SCAN with spin–orbit coupling", "program": "dft", "known_error": "In our tests on 11 semiconductors with no atom heavier than tellurium, r²SCAN's split-off energies were typically 5% under the measured ones (in Carrier and Wei, arXiv:cond-mat/0403409), while its gaps are usually too narrow, and its spin splittings have had only one test against measurement (Sakano et al., arXiv:1205.3005)."}, "notes": ["The bands, and so the gap, were made self-consistent with spin–orbit coupling, with no atom moved.", "The crystal has an inversion, which with time reversal keeps every level twofold, so no band's spins are split.", "Coordinates of k are in the reciprocal axes of the conventional cell."], "caution": "The crystal's structure or ground state is in some doubt; see the notes after the results.", "values": {"r²SCAN_gap_without_the_coupling_eV": 0.74, "r²SCAN_gap_with_the_coupling_eV": 0.74, "valence_top_at": "near k = (0.1, 0.31, 0.01)", "conduction_bottom_at": "zone-boundary point k = (0, 0.5, 0)", "valence_spin_splitting_meV": 0, "valence_spin_splitting_coefficient_α_eV_Å": 0, "conduction_spin_splitting_meV": 0, "conduction_spin_splitting_coefficient_α_eV_Å": 0}, "structure": {"cell": {"a": 3.851, "b": 5.271, "c": 7.83, "alpha": 100.43, "beta": 96.9, "gamma": 96.34}, "sites": [["Ga", "2i", 0.2134, 0.5027, 0.3329], ["Se", "2i", 0.1622, 0.6969, 0.0879], ["Se", "2i", 0.3184, 0.779, 0.6308]], "relaxed_in": "r²SCAN+rVV10", "starting_structure": "a calculated one from the Alexandria database"}, "ground_state": {"method": "r²SCAN+rVV10", "program": "dft", "energy_above_hull_meV_per_atom": 89, "magnetic_order": "none"}, "notes_on_the_results": {"notes": ["Without the coupling, neither edge is a threefold level that lies clear of the other bands, so no split-off energy is given.", "The remaining notes are on the crystal's structure and ground state.", "At its size, the gap in r²SCAN+rVV10 is typically 20 to 40% too narrow, by our tests, and can be under half the real one."]}, "run_times": {"this_property": ["r²SCAN single point, 2 runs (6 atoms): 8 s (72 k-points) and 10 s (240 k-points) on 4 vCPUs.", "r²SCAN single point with band energies (6 atoms, 162 k-points, bands at 414 k-points): 9 s on 16 vCPUs (AMD EPYC).", "r²SCAN single point with band energies, 3 runs (6 atoms, 162 k-points): from 12 s (bands at 39 k-points) to 13 s (bands at 15 k-points) on 4 vCPUs (AMD EPYC), summing to 38 s.", "r²SCAN+SOC single point with band energies (6 atoms, 105 k-points, with a search for the band edges over many further k-points): 9 s on 16 vCPUs (AMD EPYC).", "Together these used 8.5 vCPU-minutes."]}}